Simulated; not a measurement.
{"title": "The residual resistivity of Ti (hcp) with N between the sites, 6.2 for each 100 of all its sites", "composition, at.%": {"Ti": 94.1, "N": 5.9}, "the perfect crystal": "Ti (hcp), P6_3/mmc (194)", "series": ["The residual resistivity of Ti (hcp) with N between the sites", "The residual resistivity of Ti (hcp) with defects, about 6 for each 100 of all the crystal's sites", "The residual resistivity of conductors with N between the sites, about 6 for each 100 of all the crystal's sites"], "method": "The Kubo–Greenwood formula, summed by our own script on the levels and velocities of plane-wave PAW DFT in VASP 6.6.1, in r²SCAN, PBEsol and LDA, all on structures that PBEsol relaxed at 520 eV on 2×2×2 k-points. Each method has one self-consistent run on each cell, on 8 other inequivalent k-points, at 400 eV, with a Gaussian smearing of 0.1 eV and the PBE PAW datasets N and Ti_pv. The runs have no spin, and no moments were tried. A periodic cell conducts perfectly by itself, so each one's conductivity, as a mean over directions, was summed with an added scattering rate η of 0.1 to 0.5 eV (a Lorentzian's half width), and fitted to 1/(ρ + aη) + cη. The result is the cells' mean ρ, and the extrapolation is our own. The atoms are at rest, so it leaves out phonons, as well as grain boundaries, surfaces, spin–orbit coupling and localisation beyond the cell.", "structures found by": "Three supercells of different shapes each had 192 Ti sites. In each, 12 N atoms were put at random, but at least 2.45 Å apart, on images of one place. That place is the lowest that the learned potential PET-MAD found for a lone one, by relaxing it from 4 holes and points between neighbours. Each cell was shaken and relaxed on PET-MAD, and PBEsol then relaxed its atoms and its cell. The disorder is frozen in, and wasn't annealed. We didn't calculate whether the crystal would hold so much, or would hold it in this form, so a real film may instead have other defects, clusters or a second phase.", "our tests": "We compared about 680 of our results with about 3 defects for each 100 sites, in PBEsol, with the dilute limit by another method and program, which they needn't match exactly. In hosts with ample carriers, about 530 defects with no spin gave a median of 0.99 times that limit, with four fifths between 0.78 and 1.22 times, and all between 0.3 and 2.5. Another 70 weak scatterers, whose limit is under 5 µΩ·cm, gave 0.8 to 2.3 times, and 34 that were run with spin 0.2 to 1.9. In semimetals and other hosts with few carriers, 46 gave 0.1 to 3.3 times. That leaves out the cases that we call unresolved and ten whose guests lay in another place, and no larger amount was compared. The functionals share these errors, so their spread is no bound on them.", "lab check": "This method narrowly passed its lab check on crystals. r²SCAN (or PBEsol, for three with moments) was off by a factor of 1.32 on average, where our limit for passing is 1.35, against the measured residual resistivities of 21 crystals with 2 to 26% of vacancies or solutes. It gave 0.6 to 1.3 times the measured value, but 3.5 times for one nitride whose perfect crystal is unstable. It put in the right order all ten pairs that differ only in amount, and whose measured values differ by over 20%. None had interstitials or exchanged atoms, and none was of NiAl, TiN, Ru, Mo, Rh or Ir.", "doubts": ["Some of these results are doubtful; see the notes after them."], "results": {"r²SCAN": {"the same for the perfect crystal, which should give zero, µΩ·cm": 4.4, "states at the Fermi level, per eV and atom": 0.68, "the perfect crystal's states there": 0.77}}, "the methods' range, as % of their mean": 4, "the resistivity over the number of defects for each 100 of all the sites, µΩ·cm": {"r²SCAN": 10}, "each element's rough share of the states at the Fermi level within the atoms' spheres, in r²SCAN, %": {"Ti": 100, "N": 0}, "the first cell": {"vectors, Å": [[11.647, 0.005, 9.279], [-5.821, -10.075, 9.271], [5.819, -10.08, -9.278]], "atoms, Å": [["N", 5.78, -5.07, 0.0], ["N", 1.44, -2.55, 0.0], ["N", 1.46, -12.56, 9.27], ["N", 5.81, -15.08, 4.63], ["N", -2.9, -10.05, 9.26], ["N", 7.28, -12.6, -0.01], ["N", 7.27, -17.63, 4.64], ["N", 7.28, -12.59, 9.28], ["N", 2.92, -10.09, 13.92], ["N", 4.37, -7.57, 6.94], ["N", 5.84, -5.02, 9.28], ["N", 8.77, -5.07, 0.01], ["Ti", 1.45, -15.94, 1.16], ["Ti", 2.88, -16.8, 3.44], ["Ti", 0.01, -13.44, 1.17], ["Ti", 1.46, -14.28, 3.47], ["Ti", 0.0, -13.45, 5.77], ["Ti", 1.46, -14.29, 8.17], ["Ti", -1.46, -10.91, 5.77], ["Ti", 0.03, -11.76, 8.02], ["Ti", -2.91, -8.37, 5.79], ["Ti", -1.46, -9.23, 8.05], ["Ti", 2.88, -18.47, 1.17], ["Ti", 4.34, -19.31, 3.43], ["Ti", 4.37, -15.94, 5.82], ["Ti", 5.85, -16.81, 8.1], ["Ti", 2.89, -13.43, 1.16], ["Ti", 4.36, -14.26, 3.44], ["Ti", 2.88, -13.41, 5.81], ["Ti", 4.35, -14.29, 8.05], ["Ti", 1.45, -10.91, 1.15], ["Ti", 2.9, -11.75, 3.45], ["Ti", 1.45, -10.88, 5.77], ["Ti", 2.9, -11.74, 8.05], ["Ti", 1.44, -10.92, 10.48], ["Ti", 2.93, -11.75, 12.73], ["Ti", 0.0, -8.4, 1.15], ["Ti", 1.44, -9.23, 3.44], ["Ti", 0.01, -8.38, 5.78], ["Ti", 1.43, -9.2, 8.11], ["Ti", 0.0, -8.38, 10.45], ["Ti", 1.49, -9.22, 12.75], ["Ti", -1.45, -5.88, 5.79], ["Ti", -0.01, -6.71, 8.1], ["Ti", 4.34, -15.96, 1.16], ["Ti", 5.85, -16.77, 3.47], ["Ti", 2.91, -13.44, -3.48], ["Ti", 4.35, -14.28, -1.19], ["Ti", 7.25, -15.96, 5.8], ["Ti", 8.77, -16.78, 8.12], ["Ti", 5.82, -13.41, 1.17], ["Ti", 7.26, -14.25, 3.43], ["Ti", 5.83, -13.43, 5.83], ["Ti", 7.31, -14.25, 8.09], ["Ti", 5.86, -13.43, 10.48], ["Ti", 7.3, -14.3, 12.75], ["Ti", 4.35, -10.92, -3.48], ["Ti", 5.83, -11.75, -1.2], ["Ti", 4.34, -10.9, 1.17], ["Ti", 5.81, -11.71, 3.43], ["Ti", 4.38, -10.93, 5.76], ["Ti", 5.84, -11.74, 8.1], ["Ti", 4.39, -10.92, 10.49], ["Ti", 5.86, -11.77, 12.74], ["Ti", 2.9, -8.41, -3.48], ["Ti", 4.35, -9.23, -1.18], ["Ti", 2.9, -8.4, 1.16], ["Ti", 4.35, -9.24, 3.48], ["Ti", 2.92, -8.39, 5.76], ["Ti", 4.36, -9.23, 8.13], ["Ti", 2.92, -8.4, 10.43], ["Ti", 4.38, -9.25, 12.73], ["Ti", 8.7, -18.49, 5.82], ["Ti", 10.2, -19.3, 8.12], ["Ti", 1.44, -5.91, 1.18], ["Ti", 2.87, -6.71, 3.48], ["Ti", 1.43, -5.88, 5.77], ["Ti", 2.91, -6.73, 8.11], ["Ti", 7.27, -15.97, 1.17], ["Ti", 8.73, -16.8, 3.43], ["Ti", 0.0, -3.36, 1.2], ["Ti", 1.43, -4.21, 3.48], ["Ti", 5.8, -13.43, -3.48], ["Ti", 7.27, -14.26, -1.21], ["Ti", 10.19, -15.95, 10.46], ["Ti", 0.01, -16.78, 3.47], ["Ti", 8.79, -13.43, 5.83], ["Ti", 10.23, -14.27, 8.11], ["Ti", 8.73, -13.43, 10.47], ["Ti", -1.44, -14.28, 3.46], ["Ti", 7.28, -10.93, 1.18], ["Ti", 8.76, -11.73, 3.47], ["Ti", 7.29, -10.91, 5.8], ["Ti", 8.73, -11.75, 8.09], ["Ti", 7.3, -10.93, 10.47], ["Ti", 8.76, -11.74, 12.75], ["Ti", 7.28, -10.91, 15.07], ["Ti", -2.94, -11.74, 8.11], ["Ti", 5.81, -8.42, -3.49], ["Ti", 7.26, -9.22, -1.19], ["Ti", 5.81, -8.43, 1.19], ["Ti", 7.29, -9.23, 3.48], ["Ti", 5.82, -8.41, 5.77], ["Ti", 7.31, -9.23, 8.11], ["Ti", 5.86, -8.41, 10.46], ["Ti", 7.29, -9.22, 12.76], ["Ti", 5.83, -8.36, 15.1], ["Ti", -4.35, -9.23, 8.06], ["Ti", 4.33, -5.91, -3.5], ["Ti", 5.79, -6.72, -1.23], ["Ti", 4.36, -5.89, 1.21], ["Ti", 5.82, -6.73, 3.49], ["Ti", 4.36, -5.89, 5.76], ["Ti", 5.8, -6.69, 8.11], ["Ti", 4.4, -5.86, 10.46], ["Ti", 5.85, -6.72, 12.75], ["Ti", 10.22, -15.94, 5.84], ["Ti", 11.66, -16.79, 8.13], ["Ti", -2.92, -13.43, 5.77], ["Ti", 4.37, -4.22, -1.25], ["Ti", 2.87, -3.37, 1.22], ["Ti", 4.36, -4.19, 3.48], ["Ti", 2.91, -3.35, 5.79], ["Ti", 4.4, -4.18, 8.09], ["Ti", 8.72, -13.41, 1.19], ["Ti", 10.19, -14.26, 3.48], ["Ti", 1.47, -0.85, 1.15], ["Ti", 2.9, -1.67, 3.48], ["Ti", 7.27, -10.9, -3.49], ["Ti", 8.71, -11.75, -1.2], ["Ti", -0.03, -18.46, 1.2], ["Ti", 7.25, -9.23, -5.81], ["Ti", 11.66, -13.43, 5.8], ["Ti", 1.46, -14.26, -1.17], ["Ti", 10.21, -10.91, 1.19], ["Ti", 11.64, -11.74, 3.49], ["Ti", 10.2, -10.91, 5.8], ["Ti", 11.65, -11.75, 8.11], ["Ti", 10.22, -10.9, 10.46], ["Ti", 0.01, -11.76, 3.46], ["Ti", 8.72, -8.42, -3.49], ["Ti", 10.16, -9.24, -1.16], ["Ti", 8.73, -8.43, 1.2], ["Ti", 10.2, -9.24, 3.49], ["Ti", 8.74, -8.41, 5.8], ["Ti", 10.2, -9.23, 8.11], ["Ti", 8.75, -8.39, 10.45], ["Ti", -1.45, -9.24, 3.47], ["Ti", 1.45, -15.97, 5.79], ["Ti", 8.74, -6.73, -1.21], ["Ti", 7.27, -5.87, 1.19], ["Ti", 8.75, -6.73, 3.48], ["Ti", 7.32, -5.89, 5.79], ["Ti", 8.76, -6.73, 8.09], ["Ti", 7.29, -5.86, 10.46], ["Ti", 8.74, -6.71, 12.76], ["Ti", 13.1, -15.94, 5.81], ["Ti", 2.92, -16.76, -1.2], ["Ti", 5.83, -3.37, 1.18], ["Ti", 7.27, -4.2, 3.49], ["Ti", 5.82, -3.35, 5.8], ["Ti", 7.27, -4.19, 8.08], ["Ti", 11.66, -13.44, 1.21], ["Ti", 13.11, -14.27, 3.48], ["Ti", -1.48, -10.89, 10.47], ["Ti", 5.79, -1.67, 3.47], ["Ti", 10.19, -10.92, -3.48], ["Ti", 11.63, -11.73, -1.18], ["Ti", 13.1, -10.91, 5.8], ["Ti", 2.91, -11.75, -1.18], ["Ti", 11.64, -8.41, 1.18], ["Ti", 13.1, -9.23, 3.47], ["Ti", 11.65, -8.4, 5.8], ["Ti", 1.46, -9.24, -1.17], ["Ti", 10.18, -5.9, 1.22], ["Ti", 11.66, -6.73, 3.49], ["Ti", 10.2, -5.89, 5.8], ["Ti", 11.64, -6.72, 8.11], ["Ti", 10.19, -5.88, 10.46], ["Ti", -0.02, -6.73, 3.47], ["Ti", 2.89, -13.46, 10.46], ["Ti", 10.2, -4.21, 3.49], ["Ti", 8.76, -3.38, 5.83], ["Ti", 10.18, -4.22, 8.1], ["Ti", 8.75, -3.35, 10.48], ["Ti", -1.47, -4.21, 3.49], ["Ti", 7.3, -0.87, 5.85], ["Ti", 8.74, -1.69, 8.12], ["Ti", 13.1, -10.92, 1.18], ["Ti", 14.54, -11.75, 3.49], ["Ti", 5.82, -18.48, 5.86], ["Ti", 13.1, -9.25, -1.15], ["Ti", 14.54, -8.4, 1.16], ["Ti", 4.34, -9.23, -5.79], ["Ti", 7.28, -15.98, 10.46], ["Ti", 14.56, -6.73, 3.47], ["Ti", 13.1, -5.9, 5.79], ["Ti", 2.88, -6.74, -1.19], ["Ti", 11.64, -3.38, 5.81], ["Ti", 1.45, -4.2, -1.21], ["Ti", 4.37, -10.9, 15.12], ["Ti", 11.65, -1.71, 8.08], ["Ti", 15.98, -10.9, 1.2], ["Ti", 5.79, -11.74, -5.8]]}, "notes_on_the_results": {"doubts": ["In r²SCAN, PBEsol and LDA a higher range of η moves the value by over 20%.", "The perfect crystal should give zero, but gives 6.5 µΩ·cm in PBEsol and 6.9 µΩ·cm in LDA, as the fit can take low transitions between a crystal's own bands for scattering. This value may be too high by about as much."]}, "run_times": ["relaxations with the learned potential PET-MAD, and not DFT, 5 runs (57 to 204 atoms): 22 to 35 s each on 4 vCPUs (AMD EPYC, Intel Xeon).", "PBEsol relaxation, in VASP, 8 runs (192 to 204 atoms): 884 to 7,016 s each on 32 vCPUs (AMD EPYC).", "r²SCAN single point with optical matrix elements, in VASP, 6 runs (192 to 204 atoms): 3,721 to 7,790 s each on 32 vCPUs (AMD EPYC, Intel Xeon).", "PBEsol single point with optical matrix elements, in VASP, 6 runs (192 to 204 atoms): 2,459 to 7,299 s each on 32 vCPUs (AMD EPYC, Intel Xeon).", "LDA single point with optical matrix elements, in VASP, 6 runs (192 to 204 atoms): 2,189 to 7,403 s each on 32 vCPUs (AMD EPYC)."]}